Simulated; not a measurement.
{"formula": "SrZnOS", "space_group": "P2_12_12_1", "property": "refractive index and optical absorption", "method": {"name": "r²SCAN by independent particles, moved to HSE06's gap, without excitons, local fields, phonons or spin–orbit coupling", "program": "dft", "known_error": "In our tests on 54 crystals with direct gaps over 1.2 eV, it missed the refractive index measured below the gap by 3% on average, while Abbe numbers were about a quarter too high, and absorption near the edge was often only half the measured."}, "notes": ["The onsets share the error of HSE06's gap. In our tests on 150 semiconductors to which it gave 1 to 4 eV, HSE06 missed the measured gap by 0.3 eV on average, and was up to about 1 eV too narrow in ionic ones.", "The remaining notes are on the crystal's structure and ground state.", "The gap in r²SCAN is typically 20 to 30% too narrow, by our tests."], "structure": {"cell": {"a": 5.942, "b": 6.692, "c": 7.617}, "sites": [["Sr", "4a", 0.0978, 0.022, 0.1415], ["Zn", "4a", 0.0777, 0.6616, 0.8882], ["O", "4a", 0.1334, 0.208, 0.4156], ["S", "4a", 0.1126, 0.3186, 0.8473]], "relaxed_in": "r²SCAN", "starting_structure": "a calculated one from the Open Quantum Materials Database"}, "values": {"refractive_index_at_long_wavelengths": 2.05, "electronic_permittivity": 4.22, "refractive_index_at_589_nm": 2.12, "refractive_index_at_589_nm_by_polarisation": {"along a": 2.08, "along b": 2.18, "along c": 2.08}, "birefringence_at_long_wavelengths": 0.091, "birefringence_at_589_nm": 0.104, "abbe_number": 24, "onset_of_direct_absorption_at_1_per_μm_eV": 4.01, "onset_above_band_gap_eV": 0.04, "onset_of_direct_absorption_at_10_per_μm_eV": 4.85, "direct_absorption_at_589_nm_per_μm": 0, "efficiency_of_an_ideal_solar_cell_0.5_μm_thick_by_direct_absorption_percent": 0.0}, "ground_state": {"method": "r²SCAN", "program": "dft", "energy_above_hull_meV_per_atom": 42, "magnetic_order": "none"}, "notes_on_the_results": {"notes": ["Every transition is moved up by 0.72 eV, which makes the least direct gap 3.97 eV, as in HSE06. That is also its band gap.", "The transition across r²SCAN's least direct gap, at Γ, is allowed: its Kane energy 2|p|²/m is 4.99 eV, as a mean over polarisations (7.2 along a, 0.00 along b and 7.7 along c). That is summed over the 2 transitions within about 0.03 eV of the lowest.", "Some polarisation reaches 1 per μm at 3.98 eV, and at 4.17 eV all of them do, a spread of 0.19 eV. By axis, it is first reached at 3.98 eV along a, 4.17 eV along b and 4.00 eV along c.", "Up to 11 eV, the mean ε₂, smoothed by 0.1 eV, has a peak of 6.7 at 7.2 eV.", "The remaining notes are on the crystal's structure and ground state.", "The crystal lies 42 meV per atom above another structure of this formula, one from OQMD in space group P6_3mc."]}, "run_times": {"this_property": ["HSE06 single point with band energies (16 atoms, 24 k-points, bands at 4 k-points): 27 s on 16 vCPUs (Intel Xeon).", "r²SCAN single point with independent-particle optics (16 atoms, 72 k-points, 36-point k-mesh for the optics, 148 bands, k·p interpolation between the k-points): 87 s on 4 vCPUs (Intel Xeon).", "r²SCAN single point with independent-particle optics (16 atoms, 72 k-points, 1 k-point for the optics, 49 empty bands): 45 s on 4 vCPUs (Intel Xeon).", "Together these used 16 vCPU-minutes."]}}